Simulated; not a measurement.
{"formula": "Sr2Au3Ga5", "space_group": "Ibam", "property": "vacancy", "of": {"defect": "Au vacancy", "site": ["Au", "4a", 0, 0, 0.25], "charge": 0}, "method": {"name": "r²SCAN supercell, relaxed in a fixed cell", "program": "dft", "known_error": "In 25 pure metals the vacancy's energy was 0.3 eV from the measured one on average and up to 1.1 eV off; no alloy or metallic compound was checked, and of magnetic compounds only two oxides, whose O vacancies were 0.3 and 0.9 eV too high."}, "notes": ["It is in a supercell of 60 atoms that repeats every 10.8 Å.", "Its cell was run without spin, so no moment was looked for.", "In the compound the chemical potential of Au is at most its element's, and wherever it is lower, the vacancy costs less by as much.", "An element's sites are numbered in the order in which the structure lists them.", "The values leave out spin–orbit coupling."], "structure": {"cell": {"a": 10.784, "b": 12.499, "c": 6.275}, "sites": [["Sr", "8j", 0.2451, 0.3744, 0], ["Au", "4a", 0, 0, 0.25], ["Au", "8j", 0.1258, 0.6281, 0], ["Ga", "4b", 0.5, 0, 0.25], ["Ga", "8g", 0, 0.2426, 0.25], ["Ga", "8j", 0.1361, 0.1224, 0]], "relaxed_in": "r²SCAN", "starting_structure": "a calculated one from the Alexandria database"}, "values": {"formation_energy_with_its_atom_put_in_its_element_eV": 1.26, "the_same_with_no_atom_moved_eV": 1.35, "element_as": "fcc Au (space group Fm-3m)", "change_of_net_moment_muB": null}, "ground_state": {"method": "r²SCAN", "program": "dft", "energy_above_hull_meV_per_atom": 0, "magnetic_order": "none"}, "notes_on_the_results": {"notes": ["Of the sites that DFT relaxed, the cheapest is Au1.", "Relaxing moves the nearest atoms: 6 Ga by under 0.01 Å on average; 2 Au by 0.03 Å inwards.", "A learned potential (PET-OMat) gave DFT its first guesses, and found no other low minimum by pushing the atoms around this vacancy. Also relaxed: Au2, 0.51 eV higher (its largest move is Ga's 0.33 Å and its shortest new contact is Ga–Ga at 2.80 Å). That comparison is only on the relaxation's coarser k-points."]}, "run_times": {"this_property": ["The learned potential PET-OMat, relaxations of a supercell with a vacancy (59 atoms, 2 defect positions): 61 s on 16 vCPUs (AMD EPYC).", "r²SCAN relaxation in a fixed cell, 4 runs (16 k-points): from 36 s (59 atoms, 5 steps) to 64 s (59 atoms, 6 steps) on 16 vCPUs (AMD EPYC), summing to 3.3 min.", "r²SCAN single point, 4 runs: from 27 s (59 atoms, 16 k-points) to 2.4 min (59 atoms, 135 k-points) on 16 vCPUs (AMD EPYC), summing to 5.3 min.", "r²SCAN single point (20 atoms, 48 k-points): 27 s on 4 vCPUs (Intel Xeon).", "Together these used 2.6 vCPU-hours.", "Its runs, timed or not, include those on the perfect crystal, but not any shared ones behind its element's energy."]}}